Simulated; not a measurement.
{"formula": "ZrCo4Sn", "space_group": "F-43m", "property": "magnetocrystalline anisotropy and orbital moments", "method": {"name": "r²SCAN with spin–orbit coupling, by second variation with a local stand-in for r²SCAN's exchange–correlation kernel in the spins' response", "program": "dft", "known_error": "We haven't tested its orbital moments against measurements."}, "notes": ["Orbital moments are means over a site's atoms, within atomic spheres, in second variation, and positive where parallel to the atom's spin.", "The finest k-mesh has 432 points, with 58 empty bands and a smearing of 0.1 eV.", "The remaining notes are on the crystal's structure and ground state.", "r²SCAN puts the magnetic metals Cr, Fe and Co too low in energy beside many of their compounds, so one that has been made can seem unstable, most of all where that element is among its competing phases.", "r²SCAN can give a metal moments that are too large, or that the real one lacks, and can choose the wrong order."], "values": {"anisotropy_constant_MJ_per_m3": null, "spin_magnetisation_T": 0.84, "orbital_moments_μB": {"spins along a": {"Zr": -0.015, "Co": 0.083, "Sn": -0.002}}}, "structure": {"cell": {"a": 6.939}, "sites": [["Zr", "4a", 0, 0, 0], ["Co", "16e", 0.6265, 0.6265, 0.6265], ["Sn", "4c", 0.25, 0.25, 0.25]], "relaxed_in": "r²SCAN", "starting_structure": "a calculated one from the Alexandria database"}, "ground_state": {"method": "r²SCAN", "program": "dft", "energy_above_hull_meV_per_atom": 103, "magnetic_order": "ferromagnetic"}, "notes_on_the_results": {"notes": ["Spin–orbit coupling is added to the collinear state by second variation. In r²SCAN the spin moments within atomic spheres are Zr −0.39, Co 1.74, Sn 0.06 μB.", "The crystal and its order are cubic, so to second order in the coupling no direction is favoured. The fourth-order constant that is left isn't calculated. In a metal it is usually some hundredths of a MJ/m³, but can be much more where an atom has a large orbital moment."]}, "run_times": {"this_property": ["r²SCAN single point with force-theorem magnetic anisotropy (6 atoms, 432 k-points, spin-polarised): 36 s on 4 vCPUs (AMD EPYC)."]}}